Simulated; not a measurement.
{"formula": "K2CdPb", "space_group": "Cmcm", "property": "effective masses", "method": {"name": "r²SCAN without spin–orbit coupling or phonons, as the bare bands' conductivity masses, averaged over each edge's carriers at 300 K", "program": "The DFT code and BoltzTraP2 26.3.1"}, "notes": ["A carrier's mass is the harmonic mean over directions.", "The distance to the next band is the least at one k-point, among the states within 0.1 eV of the edge.", "Spin–orbit coupling on its heavy atoms can change the masses markedly.", "Coordinates of k are in the reciprocal axes of the conventional cell.", "The remaining notes are on the crystal's structure and ground state.", "A measured crystal that otherwise matches it is reported with a distortion to a lower symmetry, which the calculated one lacks.", "The ground state's two gaps alone don't show whether spin–orbit coupling has inverted the bands.", "Without spin–orbit coupling, the gap in r²SCAN of a compound of Pb, Bi or Po can be far wider than the real one, as it is in PbTe and Bi₂Te₃."], "caution": "Some of these results are doubtful; see the notes after them.", "values": {"electron_mass_mₑ": 0.49, "electron_masses_by_direction_mₑ": {"along c": 0.25, "along a": 0.66, "along b": 1.8}, "electron_density_of_states_mass_mₑ": 0.75, "effective_density_of_conduction_states_at_300_K_per_cm3": 1.6e+19, "conduction_bottom_at": "Γ", "distance_to_the_next_conduction_band_eV": 0.33, "hole_mass_mₑ": 0.66, "hole_masses_by_direction_mₑ": {"along a": 0.34, "along c": 0.81, "along b": 2.3}, "hole_density_of_states_mass_mₑ": 0.78, "effective_density_of_valence_states_at_300_K_per_cm3": 1.7e+19, "valence_top_at": "zone-boundary point k = (1, 0, 0)", "distance_to_the_next_valence_band_eV": 0.4}, "structure": {"cell": {"a": 11.027, "b": 8.646, "c": 6.504}, "sites": [["K", "8g", 0.1736, 0.354, 0.25], ["Cd", "4a", 0, 0, 0], ["Pb", "4c", 0, 0.7285, 0.25]], "relaxed_in": "r²SCAN", "starting_structure": "a calculated one from the Alexandria database"}, "ground_state": {"method": "r²SCAN", "program": "dft", "energy_above_hull_meV_per_atom": 0, "magnetic_order": "none"}, "notes_on_the_results": {"notes": ["Spin–orbit coupling may invert these bands, which would make these masses false.", "The gap of these bands, 0.12 eV, is well under HSE06's with spin–orbit coupling, 0.36, so a light band's mass is probably too light."], "on_the_method": {"known_error": "These bands' gap is far from HSE06's, which our tests don't cover, and a light band's mass can then be off by a factor of two or more."}}, "run_times": {"this_property": ["r²SCAN single point with band energies, 2 runs (8 atoms, 105 k-points): 15 s (bands at 1 k-point) and 24 s (bands at 39 k-points) on 4 vCPUs (Intel Xeon).", "r²SCAN single point with band energies, 5 runs (8 atoms, 105 k-points): from 12 s (bands at 253 k-points) to 24 s (bands at 226 k-points) on 16 vCPUs (Intel Xeon), summing to 84 s.", "BoltzTraP2, band interpolation and Boltzmann transport (8 atoms, 4 bands, 730 irreducible k-points): 17 s on 4 vCPUs (AMD EPYC).", "Together these used 26 vCPU-minutes."]}}